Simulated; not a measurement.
{"formula": "Sc4Ir3Pt", "space_group": "P4/mmm", "property": "Mössbauer parameters", "of": {"nucleus": "193Ir"}, "method": {"name": "r²SCAN", "program": "dft", "known_error": "These runs use's own PAW data, which differ from the ground state's."}, "notes": ["Spin–orbit coupling is left out, which can move the gradients at and beside Ir and Pt. In our tests it moved some heavy elements' by next to nothing, and Bi's in Bi₂Se₃ by over half."], "structure": {"cell": {"a": 3.175, "c": 13.378}, "sites": [["Sc", "2g", 0, 0, 0.1232], ["Sc", "2g", 0, 0, 0.3707], ["Ir", "1c", 0.5, 0.5, 0], ["Ir", "2h", 0.5, 0.5, 0.2483], ["Pt", "1d", 0.5, 0.5, 0.5]], "relaxed_in": "r²SCAN", "starting_structure": "a guess, made by putting other elements into another crystal's structure, and relaxing or resizing it with learned potentials"}, "values": {"sites": {"Ir1": {"isomer_shift_mm_per_s": 1.22, "quadrupole_splitting_mm_per_s": 1.48, "Vzz_1e21_V_per_m2": 9.6, "asymmetry": 0, "Vzz_axis": "along c"}, "Ir2": {"isomer_shift_mm_per_s": 1.24, "quadrupole_splitting_mm_per_s": 1.4, "Vzz_1e21_V_per_m2": 9.09, "asymmetry": 0, "Vzz_axis": "along c"}}, "mean_isomer_shift_mm_per_s": 1.23}, "ground_state": {"method": "r²SCAN", "program": "dft", "energy_above_hull_meV_per_atom": 9, "magnetic_order": "none"}, "notes_on_the_results": {"notes": ["The parameters are for atoms at rest. Velocities are for the γ ray of 73 keV. The splitting has the sign of eQVzz, for the ground level's tabulated quadrupole moment Q of +751 mb (Stone, IAEA, INDC(NDS)-0833, 2021). A site's number counts its element's sites in the structure's order.", "By Löwdin's projections in the DFT code, Ir1's d orbitals hold 8.13 electrons, and dxy + dx²−y² − (dxz + dyz)/2 − dz² is −0.07, with z along the axis of Vzz; Ir2's d orbitals hold 8.13 electrons, and dxy + dx²−y² − (dxz + dyz)/2 − dz² is −0.08, with z along the axis of Vzz. These counts move charge from anions to cations, so they compare only between sites with like neighbours, and to about 0.03 electron. A positive imbalance makes Vzz more positive, but uneven p orbitals, which aren't counted, often outweigh it.", "The isomer shift is against Ir metal, from the density at the nucleus by a straight line that is fitted to the measured shifts of 7 sites. So few sites make the known error itself unsure, and five of them are complex ions, which we calculated in salts of our own choice."]}, "run_times": {"this_property": ["r²SCAN single point with electric field gradients (8 atoms, 2,888 k-points): 60 s on 4 vCPUs (Intel Xeon).", "r²SCAN single point with electric field gradients on a coarser k-mesh as a check (8 atoms, 1,350 k-points): 41 s on 4 vCPUs (Intel Xeon).", "r²SCAN single point (8 atoms, 676 k-points): 23 s on 4 vCPUs (AMD EPYC).", "Together these used 8.3 vCPU-minutes."]}}